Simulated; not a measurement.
{"formula": "Pd6Zn", "space_group": "R-3m", "property": "plasma frequency and Fermi velocity", "method": {"name": "r²SCAN", "program": "The DFT code and BoltzTraP2 26.3.1", "known_error": "In our tests on 28 metals, its plasma frequencies missed the measured ones by 13% in the median and were mostly too high, most of all in the magnets Fe and FeSn, at 1.7 and 2.6 times the measured."}, "notes": ["BoltzTraP2 interpolated the bands from 3806 irreducible k-points. The sums over the Fermi surface are at 300 K, without spin–orbit coupling. The plasma frequency is Drude's, unscreened. All electrons are taken to have one mean free path λ, which isn't calculated. Correlations that make electrons heavier are left out."], "values": {"plasma_frequency_eV": 4.47, "rms_fermi_velocity_1e5_m_per_s": 2.97, "resistivity_times_mean_free_path_1e-16_ohm_m2": 9.18, "lowest_plasma_frequency_eV": 4.35, "highest_plasma_frequency_eV": 4.7, "resistivity_times_mean_free_path_along_best_axis_1e-16_ohm_m2": 9.1, "resistivity_times_mean_free_path_along_worst_axis_1e-16_ohm_m2": 9.22}, "structure": {"cell": {"a": 4.374, "c": 18.78}, "sites": [["Pd", "6c", 0, 0, 0.1402], ["Pd", "6c", 0, 0, 0.2879], ["Pd", "6c", 0, 0, 0.4295], ["Zn", "3a", 0, 0, 0]], "relaxed_in": "r²SCAN", "starting_structure": "a calculated one from the Alexandria database"}, "ground_state": {"method": "r²SCAN", "program": "dft", "energy_above_hull_meV_per_atom": 70, "magnetic_order": "none"}, "notes_on_the_results": {"notes": ["The plasma frequency is 4.35 eV in the ab plane and 4.70 along c, with a root mean square of 4.47. On their own k-mesh, these sums have 1.29 states per eV and atom at the Fermi level.", "The resistivity times λ is 9.22 × 10⁻¹⁶ Ω m² in the ab plane and 9.10 along c, with a harmonic mean of 9.18."]}, "run_times": {"this_property": ["r²SCAN single point with band energies, 2 runs (7 atoms, 500 k-points): 19 s (bands at 98 k-points) and 28 s (bands at 213 k-points) on 4 vCPUs (Intel Xeon).", "r²SCAN single point with band energies, 11 runs (7 atoms, 500 k-points): from 6 s to 23 s (both of those: bands at 320 k-points) on 16 vCPUs, summing to 2.3 min.", "BoltzTraP2, band interpolation and Boltzmann transport, 4 runs (7 atoms, 7 bands): from 10 s (98 irreducible k-points) to 24 s (1,513 irreducible k-points) on 4 vCPUs (Intel Xeon), summing to 56 s.", "BoltzTraP2, band interpolation and Boltzmann transport (7 atoms, 7 bands, 3,806 irreducible k-points): 64 s on 32 vCPUs (Intel Xeon).", "Together these used 78 vCPU-minutes."]}}